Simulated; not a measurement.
{"title": "First ligand exchange, on α-cristobalite SiO₂(101) with 4.9 single silanols per nm²: Al(NMe₂)₃ monomer binds at O–H and loses NMe₂ as HNMe₂", "sort": "first ligand exchange", "process": "Steps of this sort occur in a precursor's half-cycle of atomic layer deposition. These molecules and this surface are one of many combinations that were calculated for comparison, and need not be a working process.", "equation": "O–H* + Al(NMe₂)₃ → O–Al(NMe₂)₂* + HNMe₂", "notation": "A star marks what is bound to the surface. NMe₂ is dimethylamido. Al(NMe₂)₃ arrives as a monomer. Such compounds can form dimers or chains, and the energies leave out what it takes to part those.", "surface": "α-cristobalite SiO₂(101) with 4.9 single silanols per nm²", "molecules": ["Al(NMe₂)₃, tris(dimethylamido)aluminium", "HNMe₂, dimethylamine"], "series": [{"series": "on several surfaces: Al(NMe₂)₃ monomer binds at X–H and loses NMe₂ as HNMe₂", "what_changes": "the surface", "here": "α-cristobalite SiO₂(101) with 4.9 single silanols per nm²"}, {"series": "on α-cristobalite SiO₂(101) with 4.9 single silanols per nm²: M(NMe₂)₃ binds at O–H and loses NMe₂ as HNMe₂", "what_changes": "the central atom M", "here": "Al (monomer)"}, {"series": "on α-cristobalite SiO₂(101) with 4.9 single silanols per nm²: AlL₃ binds at O–H and loses L as HL", "what_changes": "the ligand L", "here": "NMe₂ (monomer)"}, {"series": "on α-cristobalite SiO₂(101) with 4.9 single silanols per nm²: a precursor of Al binds at O–H and loses NMe₂ as HNMe₂", "what_changes": "the rest of the precursor", "here": "Al(NMe₂)₃ monomer"}], "method": {"slab": "The slab was cut from the bulk crystal, with two sheets of tetrahedra. Its lowest layers are held at the bulk's places, and their cut bonds are capped with H. Its top was annealed with the learned potential PET-MAD-S 1.6, and r²SCAN+rVV10 then chose among several forms. The cell has r²SCAN+rVV10's own lattice constants. For this record DFT relaxed all but the 40 held atoms of the slab's 112 (Si₃₂H₁₆O₆₄), in a periodic cell of 12.86 by 12.86 Å at 99° (1.63 nm²) that is 27.5 Å high. Any DFT that went into making the slab beforehand, as for its lattice constants, was done in our DFT code, another plane-wave PAW code.", "dft": "Plane-wave PAW DFT in VASP 6.6.1, with a cutoff of 500 eV, the Γ point alone, Gaussian smearing of 0.01 eV and a dipole correction. Each gas is one molecule in a box, at the same cutoff. The PAW datasets are VASP's Al, C_GW_new, H_GW, N_GW_new, O_GW_new and Si, whose projectors are applied in real space on slabs. Structures were converged on r²SCAN+rVV10's own forces, to 0.03 eV/Å unless a doubt says otherwise, by our optimiser, in which a learned potential only chooses the next point. Each energy is then a single point from a fresh start, with its total moment held at a whole number. Where a closed shell on a slab had orbitals that polarise easily, or a narrow gap, a start with opposed moments was tried too, and a triplet if that won, if the gap was narrow or, in r²SCAN+rVV10, if one atom had filled and empty levels close together. A molecule with a small gap was tried at other total moments. Other methods began from r²SCAN+rVV10's moments, and on a slab kept an open shell's total. The lowest state is given, and that search can miss a lower one. The values in HSE06-D3(BJ), rev-vdW-DF2 and RPBE are such single points on r²SCAN+rVV10's structures, and not those methods' own minima or saddles. RPBE has no dispersion term, so can put a state that dispersion binds, as it does a large adsorbed molecule, far too high. Short launches in RPBE start each run, seed its spins, and print the charges of r²SCAN+rVV10's orbitals, which they then hold still. Their energies and forces, of which VASP can warn, aren't used.", "search": "Paths were searched with the potential PET-MAD (PET-MAD-S 1.6, learned from r²SCAN without spin), with D3(BJ) added. From 16 choices of reacting atoms it relaxed 198 poses with the bonds half made, tried to climb from 32 of them to saddles, and drove the bonds from 20 other starts, and found 44 paths, repeats included. The choices were of these sorts: at an OH bonded to one Si, with that group's own hydrogen; at an OH bonded to one Si, with the proton of a neighbour, an OH bonded to one Si; at an OH bonded to one Si, with that group's own hydrogen, from a start that also touches an OH bonded to one Si. A second learned potential made 170 further searches for saddles and relaxed 200 poses of the adsorbed gas. The path that is given began as the second potential's proposal. One of the lowest paths was then tried in DFT. A lower path, or another reaction altogether, may exist. Any barrier between the gas and the path's start wasn't searched for in DFT.", "clusters": "A value “on a cluster” is the slab's in HSE06-D3(BJ), plus the named method's less HSE06-D3(BJ)'s on C6H22AlN3OSi, which is cut from each structure around the reacting atoms, with H on its 3 cut bonds. A gas is its own cluster. Those runs are PySCF's, all-electron and scalar-relativistic (X2C), with density fitting and no counterpoise correction. The functionals are in x2c-TZVPPall with added diffuse functions, and the VV10 and rVV10 terms are evaluated on densities that were converged without them. Whatever the cluster leaves out, such as most of a molecule's binding by dispersion, stays the hybrid's. As a test of the cut, the change from r²SCAN+rVV10 to HSE06-D3(BJ) in the reaction energy differs by 0.08 eV between cluster and slab, or 6% of that value. In six other cases, ωB97M-V's values on a cluster lay a mean 0.07 eV (6%) from its values on the whole slab in our DFT code, mostly binding more, and 0.19 eV (25%) for one adsorption.", "zero_point_terms": "They are harmonic, from the vibrations of 15 atoms at and around the reacting bonds, with all the others held. Each is for r²SCAN+rVV10's own states, and needn't suit a method whose value is between others. None is given for a value whose free molecule isn't wholly among those atoms. DFT's are from central differences of 0.03 Å, which soften the turning of an X–H, so that a free H₂'s or HF's reads up to about 200i cm⁻¹. "}, "known_errors": ["This sort of step missed our check against measurements. Against 4 measured apparent activation energies, of silanes with silica's OH and of water with Al–CH₃, with zero-point terms added, r²SCAN+rVV10 was off by 0.27 eV on average (31% of their mean size), and too low in 2. On the same structures the error was 0.26 eV (30%) in HSE06-D3(BJ), 0.28 eV (33%) in rev-vdW-DF2, 0.48 eV (56%) in RPBE. Of 5 differences over 0.3 eV between those cases, r²SCAN+rVV10 had the right sign in 3, and was off by 0.45 eV (55%) on average. One reference was measured in supercritical CO₂, and one is our slope through two measured rates. No barrier of a metal precursor, or on a nitride, was checked. As a rough test of energies, one molecule's ligand exchanges in r²SCAN+rVV10 released this share of a whole cycle's measured heat, which includes the film's condensation: 72% for Al₂O₃. These checks, and any counts of repeated searches, are from calculations in our DFT code, another code. On our DFT code's structures for 81 cases, VASP's barriers and energies differed from that code's by a mean 0.016 eV in r²SCAN+rVV10 (1.4% of their mean size), by 0.009 eV or less in HSE06-D3(BJ) and RPBE (under 1%), and by 0.031 eV in rev-vdW-DF2 (3%). In the 38 quickest of 64 cases that were repeated whole, r²SCAN+rVV10's values differed by a median 0.013 eV (1%). But three of those searches ended with another path or site, and had values up to fourfold, or 1.5 eV, apart.", "In 97 random steps of this kind, searched with one potential, a second search with twice the tries found a path more than 0.1 eV lower, or one with no barrier, in 16, where barriers averaged 0.9 eV. Three slower ones hadn't ended, and neither search can find a mechanism that wasn't among its routes.", "In our DFT code, a finer k-mesh moved barriers and reaction energies by under 0.01 eV on average (under 1%), and by 0.17 eV at most.", "Energies are electronic ones, extrapolated to no smearing, with no zero-point, thermal or entropy terms and no spin–orbit coupling. They hold for this slab and coverage, and the slab's size wasn't varied for this case."], "doubts": ["Some of these results are doubtful; see the notes after them."], "reacting_bonds": {"site_and_mechanism": "at an OH bonded to one Si, with that group's own hydrogen", "bonds_to_form": ["H109–N124", "Al113–O105"], "bonds_to_break": ["O105–H109"], "bonds_free_to_break_or_stay": ["Al113–N124"]}, "outcome": "No barrier was found along this path. DFT followed it downhill to the reacted state. It starts 0.35 eV below the reactants apart, with the gas's nearest atom 2.2 Å from one of the surface's. The gas can also stay whole, as the adsorbed complex, and the barrier from that is unknown. The path's largest rise is from the path's end to the products apart.", "values": [{"quantity": "barrier from the path's start to its end", "definition": "No saddle was found, in r²SCAN+rVV10. The other methods didn't test that.", "eV": {"r²SCAN+rVV10": 0.0}}, {"quantity": "largest rise", "definition": "Each method's own largest rise from one state to a later one, between the reactants and the products, among the states that it calculated, but for the adsorbed complex. In r²SCAN+rVV10 it's from the path's end to the products apart.", "eV": {"r²SCAN+rVV10": 1.9, "HSE06-D3(BJ)": 1.78, "rev-vdW-DF2": 1.75, "RPBE": 1.0, "ωB97M-V on a cluster": 1.81}, "agreement": "The slab's 3 methods with dispersion span 0.15 eV, or 8% of r²SCAN+rVV10's value.", "zero_point_term_to_add_eV": {"r²SCAN+rVV10": -0.11}}, {"quantity": "adsorption energy", "definition": "The energy of the adsorbed complex less that of the reactants apart. It's negative where the gas binds, before it reacts. Only places near the reacting sites were searched.", "eV": {"r²SCAN+rVV10": -1.62, "HSE06-D3(BJ)": -1.59, "rev-vdW-DF2": -1.48, "RPBE": -0.16, "ωB97M-V on a cluster": -1.63}, "agreement": "The slab's 3 methods with dispersion agree on the sign, and span 0.14 eV, or 9% of r²SCAN+rVV10's value. RPBE, without dispersion, has the same sign as r²SCAN+rVV10."}, {"quantity": "reaction energy", "definition": "The energy of the products apart less that of the reactants apart. It's negative where the step releases energy. The surface after was relaxed from this path's end, and may not be in its lowest form.", "eV": {"r²SCAN+rVV10": -1.37, "HSE06-D3(BJ)": -1.41, "rev-vdW-DF2": -1.29, "RPBE": -0.72, "ωB97M-V on a cluster": -1.43}, "agreement": "The slab's 3 methods with dispersion agree on the sign, and span 0.12 eV, or 9% of r²SCAN+rVV10's value. RPBE, without dispersion, has the same sign as r²SCAN+rVV10."}, {"quantity": "reaction energy to the lowest product found", "definition": "The same equation's energy, to the lowest product of a separate search over sites and conformers, which a learned potential proposed and DFT relaxed. No path to that product was calculated. This case's series take this value. Its route or site, before it relaxed: at an OH bonded to one Si, with that group's own hydrogen, from a start that also touches an OH bonded to one Si. In it O98 is bonded to Si74 and Al113; O105 is bonded to H109, Si81 and Al113; Al113 is bonded to O98, N124, N133 and O105.", "eV": {"r²SCAN+rVV10": -2.18, "HSE06-D3(BJ)": -2.13, "rev-vdW-DF2": -2.0, "RPBE": -1.18}, "agreement": "The slab's 3 methods with dispersion agree on the sign, and span 0.18 eV, or 8% of r²SCAN+rVV10's value. RPBE, without dispersion, has the same sign as r²SCAN+rVV10."}, {"quantity": "reaction energy before anything leaves", "definition": "The energy of the path's end less that of the reactants apart.", "eV": {"r²SCAN+rVV10": -3.27, "HSE06-D3(BJ)": -3.19, "rev-vdW-DF2": -3.04, "RPBE": -1.72, "ωB97M-V on a cluster": -3.25}, "agreement": "The slab's 3 methods with dispersion agree on the sign, and span 0.23 eV, or 7% of r²SCAN+rVV10's value. RPBE, without dispersion, has the same sign as r²SCAN+rVV10."}, {"quantity": "desorption energy of what leaves", "definition": "The energy of the products apart less that of the path's end. It includes the surface's relaxation afterwards, and no barrier to it was searched for.", "eV": {"r²SCAN+rVV10": 1.9, "HSE06-D3(BJ)": 1.78, "rev-vdW-DF2": 1.75, "RPBE": 1.0, "ωB97M-V on a cluster": 1.81}, "agreement": "The slab's 3 methods with dispersion agree on the sign, and span 0.15 eV, or 8% of r²SCAN+rVV10's value. RPBE, without dispersion, has the same sign as r²SCAN+rVV10.", "zero_point_term_to_add_eV": {"r²SCAN+rVV10": -0.11}}], "notes": ["HSE06-D3(BJ)'s exact exchange is on VASP's coarser grid (PRECFOCK = Fast). "], "states": {"about": "All of these are r²SCAN+rVV10's, unless a key names another method. An atom's number is its place in the cell, and a bonded neighbour is any atom within about 1.3 times the sum of the covalent radii, which at a saddle can be a mere contact. Energies count from the surface before the step, with any arriving gas far away. Stiff vibrations are the harmonic ones above 1300 cm⁻¹, of the atoms around the reacting bonds alone. A slab's gap and edges are those of the whole thin slab at its k-points, surface states and underside included, so they aren't the material's own. Where a molecule has no bound empty level, its LUMO is a state of its box. The dipole is the whole cell's, and is positive where its positive end is on top. Bader's charges are from VASP's smooth valence density, in basins that critic2 found, and in tests lay up to 0.23 e from those of our DFT code (about 6% of Si's, and 10% of H's). ", "in_order": [{"state": "the surface before the step", "is": "a minimum", "lengths_Å": {"O105–H109": 0.96}, "stiff_vibrations_per_cm": [3773], "bonded_neighbours_Å": {"O105": "H109 0.96, Si81 1.63", "H109": "O105 0.96"}, "bader_charges_e": {"O105": -1.49, "H109": 0.69}, "gap_eV": {"r²SCAN+rVV10": 6.71, "HSE06-D3(BJ)": 7.75}, "band_edges_from_the_vacuum_eV": {"r²SCAN+rVV10": {"highest_filled": -8.31, "lowest_empty": -1.6}, "HSE06-D3(BJ)": {"highest_filled": -9.2, "lowest_empty": -1.44}}, "dipole_e_Å": -0.1}, {"state": "the arriving gas", "is": "a molecule of AlC₆H₁₈N₃", "lengths_Å": {"Al113–N124": 1.78}, "bonded_neighbours_Å": {"Al113": "N133 1.78, N124 1.78, N115 1.78", "N124": "C125 1.45, C123 1.45, Al113 1.78"}, "bader_charges_e": {"Al113": 2.35, "N124": -1.54}, "homo_lumo_gap_eV": {"r²SCAN+rVV10": 4.42, "HSE06-D3(BJ)": 4.9}}, {"state": "the adsorbed complex", "is": "a minimum off the path, the lowest that was found with the gas whole, which may lie at another site", "energy_eV": -1.62, "lengths_Å": {"Al113–N124": 1.85, "Al113–O105": 1.93, "N115–H102": 1.52}, "bonded_neighbours_Å": {"H102": "O98 1.05", "O105": "H109 0.98, Si81 1.68, Al113 1.93", "Al113": "N133 1.82, N115 1.84, N124 1.85, O105 1.93", "N115": "C114 1.46, C116 1.46, Al113 1.84", "N124": "C125 1.47, C123 1.47, Al113 1.85"}, "bader_charges_e": {"H102": 0.64, "O105": -1.57, "Al113": 2.41, "N115": -1.45, "N124": -1.43, "sum over the atoms from the gas": 0.21}, "gap_eV": {"r²SCAN+rVV10": 3.66, "HSE06-D3(BJ)": 4.47}, "dipole_e_Å": 0.3}, {"state": "the path's start", "is": "no minimum, but the point from which DFT's free relaxation began, as the potential's search placed it", "energy_eV": -0.35, "lengths_Å": {"H109–N124": 2.85, "Al113–O105": 3.68, "O105–H109": 0.96, "Al113–N124": 1.78}}, {"state": "the path's end", "is": "a minimum", "energy_eV": -3.27, "lengths_Å": {"H109–N124": 1.03, "Al113–O105": 1.72, "O105–H109": 2.89, "Al113–N124": 1.99}, "bonded_neighbours_Å": {"O105": "Si81 1.58, Al113 1.72", "H109": "N124 1.03", "Al113": "O105 1.72, N133 1.79, N115 1.86, N124 1.99", "N124": "H109 1.03, C123 1.48, C125 1.48, Al113 1.99"}, "bader_charges_e": {"O105": -1.62, "H109": 0.48, "Al113": 2.43, "N124": -1.31}, "gap_eV": {"r²SCAN+rVV10": 3.59, "HSE06-D3(BJ)": 4.33}, "dipole_e_Å": 0.64}, {"state": "the surface after the step", "is": "a minimum", "lengths_Å": {"Al113–O105": 1.7}, "bonded_neighbours_Å": {"O105": "Si81 1.60, Al113 1.70", "Al113": "O105 1.70, N133 1.76, N115 1.80"}, "bader_charges_e": {"O105": -1.62, "Al113": 2.39}, "gap_eV": {"r²SCAN+rVV10": 4.13, "HSE06-D3(BJ)": 4.92}, "band_edges_from_the_vacuum_eV": {"r²SCAN+rVV10": {"highest_filled": -5.25, "lowest_empty": -1.12}, "HSE06-D3(BJ)": {"highest_filled": -5.9, "lowest_empty": -0.97}}, "dipole_e_Å": 0.42}, {"state": "the leaving gas", "is": "a molecule of C₂H₇N", "lengths_Å": {"H109–N124": 1.01}, "bonded_neighbours_Å": {"H109": "N124 1.01", "N124": "H109 1.01, C125 1.45, C123 1.45"}, "bader_charges_e": {"H109": 0.39, "N124": -1.14}, "homo_lumo_gap_eV": {"r²SCAN+rVV10": 5.13, "HSE06-D3(BJ)": 5.61}}]}, "structures": {"about": "Positions in Å of the reacting groups and the atoms that hold them, with the vacuum along +z. The slab is periodic in its plane, so two bonded atoms may be printed a cell apart. The minima and saddles are r²SCAN+rVV10's.", "the path's start": "Si81 5.01 12.33 12.79; O105 4.65 11.73 14.26; H109 5.28 11.18 14.74; Al113 4.91 12.55 17.83; C114 2.22 11.60 17.98; N115 3.20 12.61 18.30; C116 2.62 13.69 19.08; H117 1.38 12.02 17.40; H118 2.67 10.80 17.38; H119 1.79 11.15 18.89; H120 3.39 14.42 19.36; H121 2.17 13.31 20.01; H122 1.83 14.22 18.53; C123 5.27 9.75 18.23; N124 5.68 10.96 17.55; C125 6.85 10.75 16.72; H126 6.08 9.35 18.86; H127 4.99 8.96 17.51; H128 4.41 9.94 18.87; H129 6.68 9.97 15.96; H130 7.15 11.67 16.21; H131 7.72 10.41 17.31; C132 7.30 14.09 18.02; N133 5.88 14.04 17.74; C134 5.34 15.34 17.43; H135 7.68 13.10 18.29; H136 7.52 14.77 18.85; H137 7.88 14.44 17.15; H138 4.27 15.29 17.21; H139 5.84 15.79 16.56; H140 5.47 16.05 18.27", "the path's end": "Si81 4.98 12.33 12.79; O105 4.77 11.63 14.19; H109 5.27 9.17 15.60; Al113 4.17 11.38 15.78; C114 2.34 9.15 15.59; N115 2.49 10.58 15.85; C116 1.49 11.04 16.81; H117 1.35 8.93 15.16; H118 3.09 8.79 14.88; H119 2.41 8.55 16.51; H120 1.60 12.11 16.99; H121 1.57 10.51 17.77; H122 0.48 10.86 16.42; C123 5.21 9.39 17.64; N124 5.43 9.92 16.28; C125 6.82 10.39 16.11; H126 5.40 10.19 18.36; H127 5.89 8.56 17.85; H128 4.18 9.06 17.75; H129 7.53 9.60 16.37; H130 6.97 10.69 15.08; H131 6.97 11.26 16.76; C132 4.01 12.82 18.27; N133 4.41 12.77 16.88; C134 5.02 14.02 16.47; H135 3.54 11.88 18.59; H136 3.29 13.62 18.47; H137 4.87 12.99 18.94; H138 5.32 13.97 15.42; H139 5.92 14.25 17.06; H140 4.33 14.87 16.58"}, "notes_on_the_results": {"doubts": ["This path's product lies 0.8 eV above the lowest that was found in r²SCAN+rVV10, so the rise to it is this path's alone, and the step's may be far lower."]}, "run_times": ["search for the step's paths with the learned potential PET-MAD and D3(BJ) (140 atoms): 5,147 s on 16 vCPUs (AMD EPYC).", "first guesses at the step's saddles with the learned potential PET-MAD and D3(BJ) (140 atoms): 720 s on 16 vCPUs (AMD EPYC).", "searches for saddles and their ends with a learned potential, and not DFT, 3 runs (140 atoms): 39 to 360 s each on one shared H100.", "relaxations with a learned potential, and not DFT, 2 runs (130 to 140 atoms): 33 to 66 s each on one shared H100.", "checks of the proposed structures with the learned potential PET-MAD and D3(BJ), 2 runs (140 atoms): 166 to 708 s each on 8 vCPUs (AMD EPYC, Intel Xeon).", "search for the lowest product with the learned potential PET-MAD and D3(BJ) (140 atoms): 699 s on 16 vCPUs (AMD EPYC).", "single points of a molecule or a capped cluster in HSE06-D3(BJ), ωB97M-V, r²SCAN+rVV10, in a triple-zeta basis, in PySCF, 4 runs (6 to 28 atoms): 34 to 197 s each on 8 vCPUs (AMD EPYC, Intel Xeon).", "single points of a molecule or a capped cluster in HSE06-D3(BJ), ωB97M-V, r²SCAN+rVV10, in a triple-zeta basis, in PySCF, 2 runs (34 atoms): 256 to 480 s each on 16 vCPUs (AMD EPYC, Intel Xeon)."]}